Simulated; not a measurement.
{"formula": "SrFeIrO5", "space_group": "P-1", "property": "relaxed structure and formation energy", "method": {"name": "r²SCAN+U (U = 2.5 eV on Fe)", "program": "Our DFT code, and our DFT code for spin–orbit coupling, in r²SCAN's locally collinear form", "known_error": "On oxides and halides with a U in our tests, it missed measured formation enthalpies by 0.03 eV per atom and volumes by 1% on average. Its competing phases and elements may have used any of our builds. Put on one zero, their energies agreed within 0.13 meV per atom in nine of ten, but about one magnetic run in fifty ended in another state."}, "notes": ["A learned potential took the relaxation's first steps, and DFT finished it. No distortion of lower symmetry was looked for, except any that an order of spins or orbitals brings, so the crystal may be unstable against one.", "The values with spin–orbit coupling rest on a further run, with no atom moved and the spins started along c. All the others leave it out. In our tests on six compounds, our DFT code and VASP differed by 0.01 eV per atom on average in the coupling's effect on the formation energy.", "The hull is built from a list of measured and predicted phases of these elements, in the same method. Most of those were relaxed by a learned potential and then loosely by DFT, which in a few left the potential's cell as it was.", "The energies of the metals with a U, and of O₂, F₂ and Cl₂, each have a shift that is fitted to measured formation enthalpies.", "A label such as Ir1 counts that element's sites, in the structure's order.", "The formation energy is relative to fcc Sr (ferromagnetic in r²SCAN, unlike the real metal; the moments lower that metal by about 8 meV per Sr atom), Fe's fitted energy, fcc Ir and O₂'s fitted energy.", "Our list of phases has no other structure of this formula, so none was compared.", "Its gap is called direct or indirect in the zone of the magnetic cell, which is twice as large as the crystal's primitive cell and folds its bands.", "The magnetic orders were compared without spin–orbit coupling, which is strong on Ir, and can change which is lowest.", "r²SCAN+U can choose the wrong magnetic order, or give one to a crystal that really has none."], "caution": "Some of these results are doubtful; see the notes after them.", "structure": {"cell": {"a": 5.641, "b": 5.887, "c": 7.276, "alpha": 106.31, "beta": 100.65, "gamma": 108.7}, "sites": [["Sr", "2i", 0.3462, 0.6794, 0.2176], ["Fe", "2i", 0.3069, 0.6813, 0.7291], ["Ir", "1a", 0, 0, 0], ["Ir", "1b", 0, 0, 0.5], ["O", "2i", 0.0635, 0.9176, 0.2401], ["O", "2i", 0.0806, 0.692, 0.8846], ["O", "2i", 0.2534, 0.3444, 0.579], ["O", "2i", 0.2852, 0.8807, 0.5755], ["O", "2i", 0.3678, 0.2235, 0.0741]], "relaxed_in": "r²SCAN+U (U = 2.5 eV on Fe)", "before_relaxation": {"source": "a calculated one from the Alexandria database", "space_group": "C2/c", "cell": {"a": 6.903, "b": 9.431, "c": 7.369, "beta": 114.03}, "sites": [["Sr", "4e", 0, 0.3333, 0.25], ["Fe", "4e", 0, 0.6899, 0.25], ["Ir", "4a", 0, 0, 0], ["O", "4e", 0, 0.0653, 0.25], ["O", "8f", 0.0991, 0.1975, 0.5953], ["O", "8f", 0.2014, 0.4402, 0.9199]]}}, "values": {"formation_energy_eV_per_atom": -1.793, "energy_above_hull_meV_per_atom": 33, "band_gap_eV": 0.23, "gap_is_direct": false, "least_direct_gap_eV": 0.27, "density_g_per_cm3": 6.59, "volume_Å3_per_atom": 13.09, "magnetic_order": "antiferromagnetic", "kind_of_order_is_decided_in_this_method": true, "net_moment_μB_per_formula_unit": 0.0, "formation_energy_with_spin_orbit_eV_per_atom": -1.81, "band_gap_with_spin_orbit_eV": 0.26, "dimensions_of_bonding": 3, "is_polar": false, "nearest_neighbours_Å": {"Fe–O": 1.85, "Ir–O": 1.92, "Sr–O": 2.44}, "neighbours": {"Sr": "8 O at 2.44 to 2.96 Å", "Fe": "4 O at 1.85 to 1.91 Å [FeO₄ tetrahedron, angles 99 to 119°]", "Ir1 and Ir2": "6 O at 1.92 to 2.00 Å [IrO₆ octahedron, angles 82 to 98°]", "O1": "2 Ir at 1.94 and 1.95 Å (139° apart) and 1 Sr at 2.44 Å", "O2 and O4": "1 Fe at 1.85 to 1.86 Å, 1 Ir at 2.00 Å (Fe–O–Ir 124 to 129°) and 2 Sr at 2.49 to 2.68 Å", "O3": "1 Fe at 1.87 Å, 1 Ir at 1.92 Å (Fe–O–Ir 139°) and 1 Sr at 2.53 Å", "O5": "1 Fe at 1.91 Å, 1 Ir at 1.94 Å (Fe–O–Ir 140°) and 2 Sr at 2.64 and 2.96 Å"}, "shortest_distances_of_other_pairs_Å": {"Sr–Fe": 3.37, "Fe–Ir": 3.42, "Sr–Ir": 3.46, "Ir–Ir": 3.64, "Fe–Fe": 3.83}, "lowest_mixture_of_other_formulas": [{"formula": "Sr3Fe2IrO9", "space_group": "P-3m1", "share_of_atoms": 0.625, "formation_energy_eV_per_atom": -2.205, "structure_is_from": "Alexandria"}, {"formula": "FeIr2O6", "space_group": "P4_2/mnm", "share_of_atoms": 0.375, "formation_energy_eV_per_atom": -1.194, "structure_is_from": "our own calculations"}], "energy_above_that_mixture_meV_per_atom": 33}, "notes_on_the_results": {"notes": ["The crystal's relaxation began in space group C2/c with 16 atoms in the primitive cell, and didn't keep that symmetry.", "Through its 8 O, Sr shares edges with 3 Sr, 2 Fe and 4 Ir, and corners with 3 Fe and 1 Ir. Through its 4 O, Fe shares edges with 2 Sr, and corners with 3 Sr and 4 Ir. Through its 6 O, Ir1 shares edges with 4 Sr, and corners with 2 Sr, 4 Fe and 2 Ir (Ir–O–Ir 139°). Through its 6 O, Ir2 shares edges with 4 Sr, and corners with 4 Fe and 2 Ir (Ir–O–Ir 139°).", "Occupations of the d shells' natural orbitals, out of 1 for each spin, with U = 2.5 eV on Fe: Fe, majority 0.99 × 4, 0.98 and minority 0.28, 0.21, 0.20, 0.16, 0.10.", "The electrons with a U may settle in several states, and this is the lowest that a search found in this cell.", "Spin–orbit coupling changes the gap by at most a third, and on average narrows the direct gaps by under a third of the least one, so the bands are taken not to be inverted by it.", "The crystal has moments on Ir, which has no U, and in our tests on such compounds so narrow a gap in r²SCAN+U was typically a seventh of HSE06's.", "That build's U acts on slightly different orbitals, and its runs started from the ground state's moments, but not from its filling of the orbitals. The two runs' gaps are 0.26 eV with the coupling and 0.25 eV without it. The gap with the coupling is given as it stands, so its difference from the ground state's own gap includes the change of PAW data. The spins' common axis was held where it started, and another may be lower in energy.", "With spin–orbit coupling, Ir's spin density can point many ways within each atom, and r²SCAN has no unique form for that. The run with it takes the locally collinear form, which follows the spin's direction at each point. The gap and Ir's spin can depend strongly on that choice, and on the code. The projected form, which is our DFT code's default and takes only the spin along one axis, tends to give narrower gaps, and the multicollinear form wider ones. None is known to be the most accurate. We haven't tested this form's energies or densities of states against another code."]}, "run_times": {"relaxation_and_ground_state": ["The learned potential PET-OMat, first guess at the structure, which DFT may not use (16 atoms): 8 s on 4 vCPUs (Intel Xeon).", "Our DFT code, r²SCAN+U single point, 3 runs (16 atoms): from 16 s (45 k-points, spin-polarised) to 19 s (144 k-points, light settings) on 4 vCPUs (AMD EPYC), summing to 52 s.", "Our DFT code, r²SCAN+U single point, 23 runs (spin-polarised): from 10 s (16 atoms, 180 k-points, light settings) to 2.3 min (32 atoms, 240 k-points) on 16 vCPUs (AMD EPYC), summing to 12 min.", "Our DFT code, r²SCAN+U search for the lowest filling of the orbitals, 3 runs (spin-polarised, light settings): from 19 s (16 atoms, 18 k-points) to 54 s (32 atoms, 8 k-points) on 4 vCPUs (AMD EPYC), summing to 98 s.", "Our DFT code, r²SCAN+U single point (16 atoms, 45 k-points, spin-polarised): 34 s on 4 vCPUs (AMD EPYC).", "Our DFT code, r²SCAN+U single point, 2 runs (spin-polarised, light settings): 24 s (16 atoms, 144 k-points) and 67 s (32 atoms, 90 k-points) on 16 vCPUs (AMD EPYC).", "Our DFT code, r²SCAN+U relaxation, 6 runs: from 23 s (16 atoms, 175 k-points, 7 steps) to 2.8 min (32 atoms, 100 k-points, spin-polarised, 8 steps) on 16 vCPUs (AMD EPYC), summing to 8.0 min.", "Our DFT code, r²SCAN+U single point with band energies, 3 runs (32 atoms, 100 k-points, spin-polarised): from 47 s (bands at 15 k-points) to 1.8 min (bands at 216 k-points) on 16 vCPUs (AMD EPYC), summing to 3.7 min.", "Our DFT code, r²SCAN+U single point with band energies (32 atoms, 32 k-points, bands at 15 k-points, spin-polarised): 41 s on 16 vCPUs (Intel Xeon).", "Our DFT code, r²SCAN+U+SOC single point with band energies (32 atoms, 32 k-points, bands at 15 k-points, with a search for the band edges over many further k-points): 12 min on 16 vCPUs (Intel Xeon).", "Together these used 10 vCPU-hours."]}}